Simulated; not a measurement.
{"material": "amorphous N₅₄Si₄₆ at 2.964 g/cm³", "family": "covalent amorphous films", "design": {"base": "Si", "second": "N", "second_percent": 54, "third": null, "third_percent": 0, "fourth": null, "fourth_percent": 0, "packing": 99}, "nominal_atomic_percent": {"N": 54.0, "Si": 46.0}, "method": "One cell of this glass, which learned potentials quenched from the melt and DFT then relaxed. One cell's values scatter about the glass's. Springs hindered gas molecules from forming while it was hot, and where there is Si they also hinder any O from bonding to C or H. The density is an input. So fast a quench leaves far more dangling bonds than a real film has, and the composition may really crystallise or unmix. VASP then calculated the cells in r²SCAN+rVV10 at one k-point, without spin. A cell counts as relaxed if no force is over 0.15 eV/Å. A learned potential proposes how the ions follow a strain or a field, and directions in which it slides are pinned. That can leave one cell's modulus a fifth too high. The moduli are Voigt's averages, an upper bound. Neighbours are counted within 0.4 Å of the sum of their covalent radii but not across four-membered rings, and their means are over the atoms other than hydrogen. The mean bond length averages each kind of bond's median, and leaves out bonds to hydrogen. The formation energy is from the elements' crystals and molecules, whose runs had their own cutoff and k-meshes, with no correction. The electrons' responses are plain r²SCAN's. The spectrum is of independent electrons on a finer mesh, with the empty bands raised by HSE06's shift. The index is at 633 nm, from ε∞ in a finite field, with that spectrum's dispersion. A defect's absorption can pull a cell's index below √ε∞.", "check_against_measurements": {"summary": "Against measurements on deposited films, at their measured densities, this method's mean error, and its root-mean-square error in a change, were: Young's modulus 15% high and 31% (9 cases, and 4 with no value); index 31% high and 76% (10 cases, and 7 with no value); dielectric constant κ 4% low and 23% (13 cases, and 1 with no value). Over amorphous materials of all sorts, they were 1% high and 2% for 50 bond lengths, and 1% high and 13% for 53 coordination numbers. The index did no better than predicting no change. No formation energy or thermal conductivity was compared.", "properties": {"Young's modulus": {"bar": "missed, with an error in a change of 31%, against a bar of 22% and 143% for predicting no change", "least_change_taken_as_resolved": "37%"}, "dielectric constant κ": {"bar": "missed, with an error in a change of 23%, against a bar of 15% and 40% for predicting no change", "least_change_taken_as_resolved": "27%"}, "mean bond length": {"bar": "missed, with an error in a change of 2.7% among films, against a bar of 2% and 22% for predicting no change", "least_change_taken_as_resolved": "4%"}, "mean coordination number": {"bar": "missed, with an error in a change of 13% (15% among films), against a bar of 10% and 69% for predicting no change", "least_change_taken_as_resolved": "17%"}}, "failed": {"refractive index": "an error in a change of 76%, against a bar of 3.5% and 18% for predicting no change"}}, "atoms_in_the_cell": {"N": 54, "Si": 46}, "density_g_per_cm3": 2.964, "youngs_modulus_gpa": 254.25, "mean_coordination": 3.48, "mean_bond_length_angstrom": 1.795, "formation_energy_ev_per_atom": -0.968, "pressure_gpa": -3.169, "static_dielectric_constant": 9.055, "refractive_index": 2.237, "bulk_modulus_gpa": 153.295, "shear_modulus_gpa": 103.897, "electronic_dielectric_constant": 4.636, "hse06_gap_between_levels_at_gamma_ev": 1.777, "failures": [], "structure_from_the_learned_potential": {"cubic_cell_side_angstrom": 10.469, "positions_angstrom": {"N": [[8.518, 1.622, 7.787], [6.709, 9.536, 1.405], [9.806, 2.841, 0.668], [4.396, 8.609, 10.283], [2.743, 6.531, 9.787], [8.622, 3.355, 3.383], [8.843, 0.56, 2.116], [5.455, 2.143, 5.333], [2.85, 9.207, 4.676], [1.449, 9.087, 9.121], [8.643, 9.537, 6.89], [8.058, 1.035, 4.903], [4.159, 0.11, 1.491], [3.85, 1.224, 9.099], [8.081, 8.859, 3.878], [4.858, 4.694, 6.254], [0.429, 7.712, 3.848], [2.227, 1.438, 5.272], [5.884, 6.363, 10.144], [4.618, 2.749, 0.478], [3.765, 2.836, 3.037], [9.459, 8.037, 1.455], [6.964, 6.414, 2.46], [7.04, 8.643, 9.1], [7.417, 1.817, 10.385], [5.403, 9.992, 4.053], [4.49, 6.879, 7.742], [8.413, 6.031, 4.392], [4.338, 5.342, 1.632], [3.524, 4.194, 8.595], [4.026, 7.973, 2.539], [5.958, 10.453, 7.123], [9.779, 0.151, 9.916], [7.029, 4.192, 1.252], [10.15, 2.567, 5.563], [8.214, 4.151, 9.15], [1.755, 1.249, 0.465], [5.705, 7.137, 4.935], [6.02, 4.366, 3.882], [2.13, 5.528, 6.535], [1.627, 9.098, 1.309], [0.537, 0.557, 7.395], [7.595, 3.671, 6.466], [7.28, 6.263, 7.664], [0.945, 2.572, 3.025], [5.865, 2.553, 8.221], [2.061, 3.979, 0.883], [0.318, 6.367, 10.189], [1.753, 6.46, 1.943], [0.458, 4.962, 4.278], [6.338, 1.77, 2.607], [3.401, 5.776, 4.162], [1.16, 8.342, 6.491], [0.049, 10.238, 4.811]], "Si": [[3.432, 8.981, 1.238], [2.081, 4.839, 4.952], [8.552, 2.269, 6.152], [6.007, 7.173, 6.847], [5.328, 2.802, 3.77], [8.11, 1.665, 3.292], [8.492, 4.987, 7.502], [8.994, 1.289, 0.516], [1.135, 8.849, 4.875], [7.565, 2.62, 8.802], [1.739, 5.666, 0.432], [8.343, 9.277, 2.145], [5.407, 0.62, 8.619], [0.616, 1.145, 5.758], [0.967, 2.663, 1.269], [7.033, 9.115, 7.394], [3.095, 0.055, 5.891], [0.977, 10.134, 10.445], [3.324, 6.401, 2.593], [9.488, 0.244, 8.099], [4.989, 5.477, 4.738], [4.338, 2.924, 9.068], [5.653, 0.042, 2.411], [10.097, 6.368, 4.767], [9.19, 6.64, 0.32], [6.358, 2.626, 1.002], [5.91, 3.341, 6.536], [3.643, 5.314, 7.388], [8.832, 9.922, 5.147], [0.67, 7.841, 2.132], [7.6, 4.843, 3.27], [7.315, 7.288, 3.927], [0.794, 6.676, 6.881], [5.27, 0.449, 5.605], [7.327, 6.926, 9.296], [2.366, 2.692, 4.099], [3.644, 3.796, 1.555], [3.49, 1.198, 0.327], [4.324, 8.612, 4.102], [6.002, 5.702, 1.227], [8.714, 4.283, 0.35], [5.987, 9.429, 10.209], [1.626, 9.663, 7.496], [4.362, 7.055, 9.481], [10.253, 3.414, 4.023], [1.3, 7.297, 9.078]]}}, "structure_relaxed_by_dft": {"cubic_cell_side_angstrom": 10.469, "positions_angstrom": {"N": [[8.479, 1.6, 7.757], [6.689, 9.513, 1.412], [9.789, 2.826, 0.691], [4.38, 8.602, 10.289], [2.748, 6.534, 9.777], [8.659, 3.35, 3.351], [8.829, 0.536, 2.113], [5.428, 2.089, 5.35], [2.56, 9.661, 4.34], [1.464, 9.097, 9.056], [8.596, 9.541, 6.895], [8.002, 1.065, 4.892], [4.17, 0.116, 1.442], [3.82, 1.219, 9.099], [8.056, 8.839, 3.905], [4.811, 4.594, 6.271], [0.428, 7.771, 3.816], [2.193, 1.609, 5.411], [5.9, 6.393, 10.207], [4.602, 2.739, 0.48], [3.776, 2.803, 3.033], [9.449, 8.027, 1.458], [6.989, 6.345, 2.521], [7.032, 8.648, 9.124], [7.41, 1.779, 10.363], [5.335, 10.103, 4.008], [4.56, 6.815, 7.777], [8.579, 5.997, 4.329], [4.343, 5.348, 1.635], [3.527, 4.212, 8.643], [3.95, 8.04, 2.618], [5.888, 10.4, 7.135], [9.781, 0.145, 9.892], [7.016, 4.171, 1.166], [10.09, 2.619, 5.567], [8.244, 4.109, 9.129], [1.74, 1.258, 0.463], [6.105, 6.757, 5.13], [6.066, 4.27, 3.881], [2.173, 5.545, 6.525], [1.611, 9.096, 1.237], [0.511, 0.566, 7.396], [7.549, 3.665, 6.478], [7.341, 6.258, 7.75], [0.964, 2.568, 3.038], [5.846, 2.508, 8.237], [2.057, 3.984, 0.906], [0.327, 6.388, 10.175], [1.77, 6.469, 1.952], [0.561, 4.969, 4.254], [6.358, 1.771, 2.568], [3.505, 5.729, 4.161], [1.185, 8.402, 6.397], [10.409, 10.336, 4.839]], "Si": [[3.424, 8.974, 1.266], [2.175, 4.846, 4.942], [8.5, 2.284, 6.131], [6.075, 7.087, 6.849], [5.345, 2.731, 3.772], [8.114, 1.663, 3.274], [8.556, 4.981, 7.497], [8.985, 1.264, 0.51], [1.061, 9.011, 4.782], [7.562, 2.605, 8.784], [1.757, 5.675, 0.443], [8.311, 9.252, 2.165], [5.371, 0.621, 8.606], [0.574, 1.223, 5.787], [0.963, 2.657, 1.28], [6.997, 9.074, 7.409], [3.022, 0.121, 5.788], [0.983, 10.135, 10.4], [3.359, 6.448, 2.631], [9.459, 0.232, 8.078], [5.094, 5.41, 4.782], [4.319, 2.919, 9.08], [5.619, 0.025, 2.411], [10.21, 6.386, 4.727], [9.21, 6.626, 0.355], [6.355, 2.61, 0.973], [5.875, 3.283, 6.536], [3.665, 5.303, 7.402], [8.764, 9.948, 5.154], [0.695, 7.862, 2.105], [7.652, 4.817, 3.351], [7.377, 7.207, 4.008], [0.863, 6.735, 6.797], [5.213, 0.376, 5.574], [7.33, 6.923, 9.348], [2.384, 2.703, 4.107], [3.644, 3.804, 1.572], [3.473, 1.196, 0.326], [4.064, 8.731, 4.334], [6.019, 5.679, 1.268], [8.696, 4.256, 0.327], [5.96, 9.425, 10.233], [1.635, 9.697, 7.433], [4.385, 7.04, 9.5], [10.281, 3.442, 4.028], [1.332, 7.3, 9.041]]}}, "run_times": ["melt and quenches on learned NEPs in LAMMPS, and an anneal on PET-MAD-S 1.6, 6 runs (100 atoms): 4,560 to 5,128 s each on 4 vCPUs (AMD EPYC).", "r²SCAN+rVV10 relaxation in VASP, 6 runs (100 atoms): 442 to 1,733 s each on 16 vCPUs (AMD EPYC, Intel Xeon).", "r²SCAN response to a field in VASP, 4 runs (100 atoms): 586 to 1,644 s each on 16 vCPUs (AMD EPYC).", "r²SCAN+rVV10 force constants in VASP, 3 runs (100 atoms): 418 to 531 s each on 16 vCPUs (AMD EPYC, Intel Xeon).", "r²SCAN+rVV10 elastic constants in VASP, 6 runs (100 atoms): 412 to 823 s each on 16 vCPUs (AMD EPYC, Intel Xeon).", "HSE06 levels in VASP, 4 runs (100 atoms): 85 to 233 s each on 16 vCPUs (AMD EPYC, Intel Xeon).", "r²SCAN optical spectrum in VASP, 4 runs (100 atoms): 268 to 586 s each on 16 vCPUs (AMD EPYC, Intel Xeon).", "r²SCAN+rVV10 force constants in VASP, with no result: 387 s on 16 vCPUs (AMD EPYC)."]}